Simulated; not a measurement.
{"formula": "YMgIn", "space_group": "P6_3/mmc", "property": "optical response and colour of a metal", "method": {"name": "r²SCAN", "program": "dft", "known_error": "In our tests on 21 metals, its reflectance near 633 nm missed the measured one by 4 percentage points in the median, but by 19 to 28 in copper, TiN and AuAl₂, and in an earlier test by 38 in VN."}, "notes": ["The spectrum is that of independent particles, without local fields or spin–orbit coupling. The free electrons' damping isn't calculated, but taken as 0.1 eV. The transitions between bands are smeared by 0.1 eV, and their lifetimes, which would smooth peaks and dips, are left out.", "A reflectance is a flat surface's at normal incidence, and the colour is that of its mirror reflection in daylight. They and ε are means over polarisations. The film is free-standing and has that mean ε, and the sunlight is AM1.5G. The sphere is far smaller than the wavelength, and a value for a range is a mean over photon energy. The dip is the lowest clear local minimum from 390 to 750 nm, and its place is only rough.", "The lowest plasmon is taken as the first energy at which ε₁ rises through zero with an ε₂ under 2, or under 5 if that zero is sharp. The strongest peak of energy loss can lie far higher. Over 8 eV ε₁ often grazes zero, so the plasmon can be many eV wide, and another zero could have counted. Its energy hasn't been tested against measurement."], "structure": {"cell": {"a": 4.902, "c": 7.25}, "sites": [["Y", "2a", 0, 0, 0], ["Mg", "2c", "1/3", "2/3", 0.25], ["In", "2d", "1/3", "2/3", 0.75]], "relaxed_in": "r²SCAN", "starting_structure": "a calculated one from the Alexandria database"}, "values": {"unscreened_plasma_energy_of_free_electrons_eV": 3.14, "least_unscreened_plasma_energy_over_polarisations_eV": 2.43, "polarisation_of_plasmon_and_onset": "across c", "lowest_plasmon_eV": 11.91, "interband_onset_eV": null, "reflectance_percent": {"450 nm": 42, "550 nm": 44, "633 nm": 48, "650 nm": 49}, "permittivity_at_633_nm": {"ε1": 0.34, "ε2": 13}, "dip_in_reflectance": {"wavelength_nm": 490, "reflectance_percent": 40}, "interband_ε2": {"0.5 eV": 30, "0.75 eV": 33, "1 eV": 46, "1.25 eV": 27, "1.5 eV": 19, "2 eV": 13, "3 eV": 15, "5 eV": 6.1}, "colour_CIELAB": {"L*": 72, "a*": 4, "b*": 2, "C*": 4}, "sunlight_absorbed_by_an_opaque_piece_percent": 47, "daylight_through_a_10_nm_film_percent": 35, "width_of_hyperbolic_range_eV": 0.0, "absorption_of_a_small_sphere_in_water_um2_per_um3": {"400 to 700 nm": 17, "700 to 1350 nm": 6.6}, "mean_interband_ε2_from_800_to_2500_nm": 31}, "ground_state": {"method": "r²SCAN", "program": "dft", "energy_above_hull_meV_per_atom": 37, "magnetic_order": "none"}, "notes_on_the_results": {"notes": ["The free electrons' plasma energy is 3.14 eV (3.4 across c and 2.4 along c). The plasmon is given for light polarised across c, where the crystal conducts best. That polarisation's ε₁ first rises through zero at 0.70 eV, but with an ε₂ of 23 that is too damped to count as a plasmon. The lowest zero that is sharp, or has little loss, is the plasmon at 11.91 eV.", "Up to 8 eV, the mean ε₂ of the transitions between bands has local peaks of 51 at 0.9 eV, 16 at 3.5 eV and 2.6 at 7.2 eV. For light polarised across c, the ε₂ of the transitions between bands is already over 1 at 0.3 eV, the lowest energy that is looked at, so no onset is given. A clear window, in which it stays under 1 just above the plasmon, is looked for only where the plasmon lies under 5 eV.", "At 633 nm, by axis, ε is 3.1 + 13i across c and −5.1 + 12i along c. Depending on the polarisation, it reflects 44% across c and 56% along c, a contrast of 12 points.", "The absorption of a small sphere of it in water has no strong, clear peak between 0.5 and 5 eV, but rises to 77 μm² per μm³ by 5 eV. The sphere's plasmon needs ε₁ near −3.5 and a small ε₂.", "From 1.66 eV to 2.29 eV, ε₁ is negative for one polarisation and positive for another, and that is the widest of several such stretches. But to count as hyperbolic it has to be larger in size than ε₂ in both, and no such range is 0.05 eV wide. Within that stretch it comes nearest at 2.00 eV, where ε is 3.2 + 14i across c and −4.2 + 11i along c.", "The remaining notes are on the crystal's structure and ground state.", "The crystal lies 37 meV per atom above another structure of this formula, one from the Materials Project in space group P-62m."]}, "run_times": {"this_property": ["r²SCAN single point with independent-particle optics (6 atoms, 486 k-points, 88 bands, k·p interpolation between the k-points): 40 s on 4 vCPUs (AMD EPYC)."]}}